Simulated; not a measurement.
{"formula": "Ba2RhCu", "space_group": "P6_3/mmc", "property": "one free layer's structure and bands, and the energy to peel it off the crystal", "method": {"name": "r²SCAN+rVV10", "program": "dft", "known_error": "Layers with moments or a Hubbard U are all but untested against measurement, and in our tests of r²SCAN+rVV10 on others its exfoliation energies lay within the wide scatter of measurements for three crystals and 35% under the one measurement for a fourth, and of gapless layers only graphene has been compared, whose work function it put 0.3 eV too low."}, "notes": ["The layer's values leave out spin–orbit coupling.", "r²SCAN can give a metal moments that the real one lacks, so the layer's may be false, and so may the bands that it has with them.", "The layer was relaxed with about 14 Å of vacuum between its images, keeping its symmetry, and wasn't tested for distortions or unstable vibrations. Its cell is converged to about 0.3% by its stress, with any steps made between relaxations in fixed cells.", "The space group and the ground state are the bulk crystal's, as are the sizes of the errors in the later notes, though their warnings about the method hold for the layer too."], "caution": "Some of these results are doubtful; see the notes after them.", "structure": {"free_layer": {"layer_group_in_its_standard_setting": "p-6m2", "cell": {"a": 4.402, "b": 4.402, "gamma": 120.0}, "columns": ["element", "x", "y", "height_Å"], "atoms": [["Ba", 0.6667, 0.3333, -1.978], ["Ba", 0.6667, 0.3333, 1.978], ["Rh", 0.3333, 0.6667, 0.0], ["Cu", 0.0, 0.0, 0.0]], "relaxed_in": "r²SCAN+rVV10"}, "bulk_crystal": {"cell": {"a": 4.37, "c": 16.66}, "sites": [["Ba", "4f", "1/3", "2/3", 0.6284], ["Rh", "2c", "1/3", "2/3", 0.25], ["Cu", "2b", 0, 0, 0.25]], "relaxed_in": "r²SCAN+rVV10", "starting_structure": "a calculated one from the Open Quantum Materials Database"}}, "values": {"exfoliation_energy_meV_per_Å2": 37.2, "exfoliation_energy_meV_per_atom": 154, "layer_band_gap_eV": 0.0, "layer_states_at_fermi_level_per_eV_per_atom": 0.64, "layer_work_function_eV": 2.83, "layer_magnetic_order": "ferromagnetic", "layer_net_moment_μB_per_formula_unit": 0.66, "layer_thickness_between_outermost_nuclei_Å": 3.96, "layer_strain_when_freed_percent": 0.7, "layer_spacing_in_the_crystal_Å": 8.33, "shortest_contact_between_layers_Å": 4.97}, "ground_state": {"method": "r²SCAN+rVV10", "program": "dft", "energy_above_hull_meV_per_atom": 0, "magnetic_order": "none"}, "notes_on_the_results": {"notes": ["Those differ slightly, which adds to the error of any difference between the runs, and can by itself fail a check.", "Unlike the crystal, the free layer has moments, from a start with parallel spins, which alone was tried.", "The shortest contact between the crystal's layers is Ba–Ba, which may be partly a chemical bond, unlike those in the van der Waals crystals of our tests."]}, "run_times": {"this_property": ["r²SCAN+rVV10 single point (8 atoms, 676 k-points): 21 s on 4 vCPUs (AMD EPYC).", "r²SCAN+rVV10 single point, 3 runs (8 atoms, 676 k-points): 10 to 33 s each on 16 vCPUs (AMD EPYC), summing to 65 s.", "r²SCAN+rVV10 single point, 4 runs (4 atoms, 169 k-points, cell with vacuum): from 21 s to 3.9 min (spin-polarised) on 4 vCPUs (AMD EPYC), summing to 6.5 min.", "r²SCAN+rVV10 relaxation in a fixed cell, 3 runs (4 atoms, 169 k-points, spin-polarised, cell with vacuum): from 55 s to 56 s (both of those: 3 steps) on 16 vCPUs (AMD EPYC), summing to 2.8 min.", "r²SCAN+rVV10 single point with band energies (4 atoms, 169 k-points, bands at 90 k-points, spin-polarised, cell with vacuum): 61 s on 16 vCPUs (AMD EPYC).", "Together these used 1.8 vCPU-hours."]}}